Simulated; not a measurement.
{"material": "amorphous Al₀.₈Si₀.₂O₁.₆ on Si", "family": "amorphous insulators on silicon, germanium and other cubic channels", "design": {"channel": "Si", "host": "Al", "guest": "Si", "share": 0.2, "nitrogen": 0}, "what": "one cell of amorphous Al₀.₈Si₀.₂O₁.₆", "formula": "Al36O72Si9", "method": "Quenched from the melt with the learned potential PET-MAD, which also gave the vibrations, and relaxed with its cell in r²SCAN (our DFT code). The gap with vibrations is from one snapshot, so its difference from the gap at rest is noisy. A gap is at Γ. It passes over one filled level for every 20 anions, and up to as many empty ones that are spread over fewer than ten atoms. Our DFT code is version 0.2.0, and VASP is version 6.6.1, in our patched build r10. PET-MAD gives forces in two ways, as the gradient of its energy and by a quicker direct prediction, which needn't agree with it. This cell was quenched with the gradient, and the glasses in the method's own check against measurements with the direct forces. The optical permittivity is from r²SCAN in VASP.", "check_against_measurements": {"summary": "This method failed its check, against internal photoemission from one group on 12 channels and photoemission from seven groups on silicon. Between channels, a change in the insulator's conduction edge over the channel's valence edge was 0.68 eV off (root mean square), where 0.5 was allowed and predicting no change gives 0.70. A change of insulator was 0.69 eV off for electrons, against 0.64, and 0.87 for holes, against 0.92. Without silica, both were about twice as far off as predicting no change. Against internal photoemission, the conduction edges of insulators other than silica lay 0.5 eV too low on silicon, on average, and 0.5 eV too high on germanium. Barriers for holes were 0.7 eV too high on average, and Al₂O₃'s and HfO₂'s on silicon 0.9 to 2.3 eV too high. Nine of the alloy channels weren't compared, SiGe among them. The channel's gap, which the barrier for electrons subtracts, is unchecked, as are the density, the permittivity and the bonds.", "properties": {}}, "caveats": ["By our own rule, a cell is partly crystallised if its cations' strongest Bragg peak is over half a perfect crystal's. Glassy ones have 0.15 to 0.4 of it, and some lie between.", "The hybrid's gaps of these glasses can miss those of real films by about 2 eV either way. Silica's is 9.9 eV against a measured 8.9 (Afanas'ev and Stesmans, 2000)."], "quench_ps": 13.8, "partly_crystallised": false, "density_g_cm3": 2.859, "optical_permittivity_zz": 2.591, "gap_ev": {"r2scan": 4.55, "hse06": 5.663, "dielectric_dependent_pbe0": 7.796, "dielectric_dependent_pbe0_with_vibrations": 7.496}, "cations": {"Al": {"anions_around": 4.444, "median_bond_angstrom": 1.809}, "Si": {"anions_around": 4.0, "median_bond_angstrom": 1.632}}, "largest_force_left_ev_angstrom": 0.03, "structure_from_learned_potential": {"lattice_angstrom": [[11.23, 0.0, 0.0], [0.0, 11.23, 0.0], [0.0, 0.0, 11.23]], "sites_fractional": [["O", 0.2913, 0.5521, 0.5138], ["Al", 0.8158, 0.4903, 0.7099], ["O", 0.7373, 0.8425, 0.2214], ["O", 0.8064, 0.6723, 0.9566], ["Al", 0.7517, 0.7031, 0.2749], ["O", 0.4972, 0.5808, 0.8876], ["Si", 0.0456, 0.3703, 0.7639], ["Si", 0.7242, 0.712, 0.851], ["Al", 0.9274, 0.313, 0.0981], ["O", 0.1838, 0.1895, 0.4856], ["O", 0.3165, 0.2114, 0.2779], ["Al", 0.1035, 0.4894, 0.9884], ["O", 0.3669, 0.0441, 0.5007], ["Al", 0.5713, 0.6792, 0.4806], ["O", 0.4156, 0.4858, 0.32], ["O", 0.3775, 0.4429, 0.7126], ["Al", 0.3054, 0.0589, 0.813], ["Al", 0.5643, 0.9518, 0.8913], ["O", 0.0888, 0.8153, 0.3109], ["Si", 0.9427, 0.6178, 0.4704], ["O", 0.1228, 0.4277, 0.6563], ["O", 0.2036, 0.2003, 0.0717], ["O", 0.7884, 0.585, 0.1729], ["O", 0.7024, 0.5983, 0.7571], ["O", 0.1318, 0.3671, 0.8852], ["Al", 0.454, 0.7268, 0.8489], ["O", 0.936, 0.2867, 0.4707], ["O", 0.9595, 0.9766, 0.1669], ["Al", 0.2919, 0.8932, 0.017], ["O", 0.7794, 0.0518, 0.0828], ["O", 0.9636, 0.1837, 0.0254], ["Al", 0.2597, 0.3015, 0.9714], ["O", 0.1932, 0.0487, 0.7024], ["O", 0.9486, 0.9753, 0.9224], ["O", 0.2446, 0.8478, 0.5639], ["O", 0.8666, 0.5942, 0.595], ["O", 0.9924, 0.2448, 0.7228], ["Al", 0.0417, 0.9616, 0.3173], ["Al", 0.5086, 0.5701, 0.2311], ["O", 0.2038, 0.9826, 0.9147], ["O", 0.6971, 0.0155, 0.8494], ["Si", 0.9183, 0.3704, 0.3601], ["Al", 0.9213, 0.9844, 0.539], ["Al", 0.079, 0.9776, 0.7989], ["O", 0.4476, 0.7794, 0.475], ["Al", 0.8058, 0.7472, 0.6178], ["Al", 0.8338, 0.9627, 0.809], ["Si", 0.1287, 0.7339, 0.2022], ["O", 0.7813, 0.4102, 0.336], ["O", 0.9281, 0.8245, 0.5666], ["O", 0.778, 0.3462, 0.6531], ["O", 0.9953, 0.496, 0.4049], ["Al", 0.2127, 0.0427, 0.5448], ["O", 0.5363, 0.5326, 0.5465], ["O", 0.5864, 0.4729, 0.1321], ["Al", 0.6281, 0.2986, 0.6487], ["Al", 0.8909, 0.2389, 0.6071], ["O", 0.2101, 0.4003, 0.3542], ["O", 0.4108, 0.3659, 0.9534], ["O", 0.244, 0.6585, 0.7039], ["O", 0.0783, 0.6629, 0.5044], ["Al", 0.52, 0.5373, 0.724], ["Al", 0.2821, 0.493, 0.2134], ["O", 0.2224, 0.7993, 0.1176], ["Al", 0.7284, 0.4409, 0.1928], ["Al", 0.4174, 0.4568, 0.4734], ["O", 0.6001, 0.7883, 0.8769], ["O", 0.4641, 0.6919, 0.6954], ["O", 0.1445, 0.0651, 0.2701], ["O", 0.091, 0.8258, 0.7503], ["Si", 0.4736, 0.0045, 0.1516], ["O", 0.4381, 0.9798, 0.8084], ["Si", 0.2379, 0.1277, 0.187], ["O", 0.0775, 0.9719, 0.498], ["Al", 0.4773, 0.1591, 0.5331], ["Al", 0.8987, 0.6099, 0.0643], ["O", 0.9555, 0.4598, 0.0406], ["O", 0.9371, 0.4607, 0.7963], ["O", 0.3183, 0.7778, 0.9023], ["O", 0.8139, 0.108, 0.5561], ["O", 0.3866, 0.3006, 0.48], ["Al", 0.2478, 0.5108, 0.6653], ["O", 0.483, 0.9424, 0.2784], ["Al", 0.0915, 0.816, 0.5798], ["Al", 0.4667, 0.935, 0.4322], ["O", 0.4979, 0.2085, 0.6839], ["Al", 0.8104, 0.9737, 0.2431], ["O", 0.1144, 0.6189, 0.9136], ["Al", 0.1578, 0.5432, 0.4163], ["O", 0.9431, 0.0064, 0.7052], ["O", 0.7635, 0.306, 0.1154], ["O", 0.6784, 0.7628, 0.5431], ["O", 0.3176, 0.2118, 0.8444], ["Al", 0.7002, 0.124, 0.4464], ["O", 0.6162, 0.2496, 0.4987], ["O", 0.2163, 0.4333, 0.0832], ["Al", 0.6936, 0.1651, 0.1484], ["O", 0.1933, 0.613, 0.2741], ["O", 0.3271, 0.0226, 0.1289], ["O", 0.7304, 0.1135, 0.2935], ["O", 0.5797, 0.0323, 0.4862], ["Si", 0.2621, 0.2689, 0.4002], ["O", 0.8008, 0.8063, 0.7673], ["O", 0.5458, 0.1265, 0.1278], ["Al", 0.3439, 0.7349, 0.594], ["O", 0.8935, 0.9747, 0.3795], ["O", 0.9797, 0.3224, 0.2419], ["Al", 0.4331, 0.3128, 0.7946], ["O", 0.3943, 0.5792, 0.1225], ["O", 0.8579, 0.6844, 0.3834], ["O", 0.6056, 0.6484, 0.3241], ["Al", 0.4731, 0.4936, 0.0134], ["O", 0.4847, 0.9191, 0.0324], ["Si", 0.9224, 0.0493, 0.0466], ["Al", 0.1819, 0.7247, 0.8308], ["O", 0.0185, 0.6771, 0.1307], ["O", 0.5808, 0.3939, 0.7636]]}, "structure_after_r2scan": {"lattice_angstrom": [[11.53, 0.189, -0.146], [0.189, 10.814, 0.182], [-0.146, 0.182, 11.076]], "sites_fractional": [["O", 0.2893, 0.5546, 0.5156], ["Al", 0.8176, 0.4784, 0.7165], ["O", 0.7378, 0.8512, 0.2237], ["O", 0.8074, 0.675, 0.9542], ["Al", 0.7479, 0.7051, 0.2779], ["O", 0.4925, 0.5962, 0.8884], ["Si", 0.0547, 0.3677, 0.7658], ["Si", 0.7263, 0.711, 0.842], ["Al", 0.927, 0.313, 0.1059], ["O", 0.1852, 0.1801, 0.4699], ["O", 0.3272, 0.1991, 0.2752], ["Al", 0.1049, 0.4931, 0.992], ["O", 0.3705, 0.0371, 0.5076], ["Al", 0.568, 0.6785, 0.4815], ["O", 0.4157, 0.4895, 0.3289], ["O", 0.3805, 0.4383, 0.7104], ["Al", 0.3066, 0.0519, 0.8122], ["Al", 0.5794, 0.9567, 0.8828], ["O", 0.0781, 0.8149, 0.3256], ["Si", 0.9416, 0.6037, 0.4734], ["O", 0.1265, 0.4224, 0.6525], ["O", 0.2063, 0.2001, 0.0702], ["O", 0.7862, 0.5863, 0.1757], ["O", 0.7036, 0.5896, 0.7582], ["O", 0.1451, 0.3759, 0.8846], ["Al", 0.4482, 0.7595, 0.8402], ["O", 0.9391, 0.2722, 0.4974], ["O", 0.9614, 0.9797, 0.1593], ["Al", 0.264, 0.8917, 0.0186], ["O", 0.7801, 0.0634, 0.0761], ["O", 0.9621, 0.1922, 0.0165], ["Al", 0.2693, 0.3054, 0.9746], ["O", 0.2012, 0.051, 0.6947], ["O", 0.9418, 0.9789, 0.9123], ["O", 0.2354, 0.8462, 0.5486], ["O", 0.8644, 0.5841, 0.5962], ["O", 0.0094, 0.233, 0.7413], ["Al", 0.0427, 0.9714, 0.3119], ["Al", 0.5064, 0.5721, 0.2373], ["O", 0.1918, 0.9919, 0.9097], ["O", 0.6995, 0.0284, 0.8265], ["Si", 0.9193, 0.3496, 0.375], ["Al", 0.9165, 0.9911, 0.5236], ["Al", 0.0783, 0.9966, 0.7858], ["O", 0.4411, 0.7763, 0.4647], ["Al", 0.8051, 0.747, 0.6035], ["Al", 0.8336, 0.9647, 0.7947], ["Si", 0.1128, 0.7376, 0.2118], ["O", 0.7854, 0.3987, 0.346], ["O", 0.9237, 0.8289, 0.561], ["O", 0.781, 0.3233, 0.6793], ["O", 0.9966, 0.4806, 0.4072], ["Al", 0.2163, 0.0283, 0.5368], ["O", 0.5333, 0.5324, 0.5543], ["O", 0.5838, 0.4732, 0.1405], ["Al", 0.6322, 0.2855, 0.6663], ["Al", 0.8947, 0.2081, 0.6346], ["O", 0.2163, 0.3977, 0.3489], ["O", 0.4128, 0.3703, 0.9578], ["O", 0.2404, 0.6583, 0.7066], ["O", 0.0717, 0.6522, 0.5092], ["Al", 0.5169, 0.5414, 0.7318], ["Al", 0.2855, 0.5003, 0.2167], ["O", 0.1994, 0.8064, 0.1251], ["Al", 0.7266, 0.4422, 0.2018], ["Al", 0.4175, 0.4535, 0.4849], ["O", 0.6063, 0.7919, 0.8598], ["O", 0.454, 0.7009, 0.6911], ["O", 0.1651, 0.042, 0.2597], ["O", 0.0886, 0.8377, 0.7401], ["Si", 0.4896, 0.0097, 0.1398], ["O", 0.4352, 0.95, 0.8157], ["Si", 0.252, 0.1162, 0.1809], ["O", 0.0706, 0.9794, 0.4967], ["Al", 0.4774, 0.1547, 0.5427], ["Al", 0.8956, 0.613, 0.0701], ["O", 0.965, 0.4623, 0.0513], ["O", 0.9456, 0.4581, 0.797], ["O", 0.309, 0.7793, 0.9097], ["O", 0.7988, 0.1013, 0.55], ["O", 0.3836, 0.2929, 0.485], ["Al", 0.2472, 0.5062, 0.6695], ["O", 0.4878, 0.9481, 0.2723], ["Al", 0.0848, 0.8159, 0.5694], ["Al", 0.4678, 0.9368, 0.4263], ["O", 0.5041, 0.1937, 0.698], ["Al", 0.8111, 0.9834, 0.2352], ["O", 0.1049, 0.6328, 0.9204], ["Al", 0.1547, 0.5348, 0.4189], ["O", 0.9386, 0.0304, 0.6932], ["O", 0.7669, 0.316, 0.1125], ["O", 0.673, 0.7653, 0.5386], ["O", 0.3291, 0.2045, 0.8528], ["Al", 0.6876, 0.1337, 0.4419], ["O", 0.6084, 0.2578, 0.5104], ["O", 0.2234, 0.4386, 0.0856], ["Al", 0.6877, 0.1776, 0.139], ["O", 0.1862, 0.6135, 0.2773], ["O", 0.3423, 0.0132, 0.1069], ["O", 0.7201, 0.1222, 0.2884], ["O", 0.5757, 0.035, 0.4815], ["Si", 0.2694, 0.26, 0.3946], ["O", 0.8025, 0.8058, 0.7551], ["O", 0.5414, 0.1474, 0.1212], ["Al", 0.3367, 0.728, 0.5819], ["O", 0.8988, 0.9937, 0.3657], ["O", 0.9733, 0.2947, 0.2558], ["Al", 0.4401, 0.3073, 0.8032], ["O", 0.3936, 0.5889, 0.1263], ["O", 0.8547, 0.6804, 0.3881], ["O", 0.6076, 0.647, 0.3264], ["Al", 0.4713, 0.5031, 0.0159], ["O", 0.5402, 0.9301, 0.0331], ["Si", 0.9192, 0.0548, 0.0361], ["Al", 0.1774, 0.7294, 0.829], ["O", 0.0024, 0.6885, 0.1416], ["O", 0.5795, 0.3882, 0.7751]]}, "run_times": ["r²SCAN and HSE06 on the channel's crystal in our DFT code (8 atoms): 26 s on 16 vCPUs (Intel Xeon).", "melt and quench of the insulator on the channel with PET-MAD, 10 runs (234 atoms): 831 to 1,575 s each on 16 vCPUs (AMD EPYC, Intel Xeon).", "r²SCAN relaxation of the stack in our DFT code, 10 runs (234 atoms): 92 to 159 s each on 16 vCPUs (AMD EPYC, Intel Xeon).", "melt, quench and vibrations of the glass with PET-MAD, on its energy's gradient, 6 runs (117 atoms): 5,749 to 5,872 s each on 4 vCPUs (AMD EPYC).", "r²SCAN relaxation of the glass in our DFT code, 6 runs (117 atoms): 71 to 146 s each on 16 vCPUs (AMD EPYC).", "levels of the glass in our DFT code, once with HSE06 and twice with dielectric-dependent PBE0, 6 runs (117 atoms): 137 to 496 s each on 16 vCPUs (AMD EPYC, Intel Xeon)."]}